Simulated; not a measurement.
{"formula": "Ba2ZnSb2", "space_group": "Ibam", "property": "barrier to an ion's migration", "of": {"ion": "Zn", "charge": 2, "mechanism": "interstitial", "path": "the easiest"}, "method": {"name": "r²SCAN+rVV10 in a supercell, on paths from nudged elastic bands in the learned potential PET-MAD", "program": "The DFT code, with UPET 0.3.1 and ASE 3.30 for the paths", "known_error": "For insulators' own interstitials we have compared only four barriers with measurements, and plain r²SCAN was 0.2 to 0.4 eV too low for F in three fluorites, and 0.06 for Ag in AgBr."}, "notes": ["The barrier is the least energy, above the lowest form of one isolated interstitial, at which the hops that were found join into an endless path. The energy to make the interstitial, its binding to other defects, and zero-point motion are left out.", "The supercell has 80 atoms and repeats every 14.4 Å, with the crystal's lattice held. The interstitial is made by adding Zn²⁺, against a uniform background charge, so no polaron goes with it.", "The potential's own figures, the hops' lengths and the size corrections come from structures that the learned potential PET-MAD relaxed and DFT didn't. The potential was trained on r²SCAN, and has no notion of charge.", "Each energy has its own size correction, for the strain between the defect and its periodic copies, which the potential finds in a cell of 320 atoms.", "The search follows a limited number of forms and hops, and can miss a lower path.", "Fixed settings of the search for hops, unless a run says otherwise: BFGS relaxes the defect's forms to 0.015 eV/Å or for 150 steps, whichever comes first. Each hop is first relaxed halfway along, in up to 5 of the roomiest ways past the atoms in between. Only hops that may bear on a barrier, and a few more, get a band, by one of those ways. Another way gets one only if its middle lies below that band's top, so a lower way can be missed. A band starts with 5 to 9 images between its ends, and has springs of 1 eV/Å² and the improved tangent. FIRE moves it to 0.3 eV/Å or for 25 steps, and then, with its top image climbing and looser limits for the others, to 0.04 eV/Å or for 80 steps. A band that passes a resting place is split there. A top image that hasn't settled is then moved on its own, by BFGS. A hop is given up if its ends relax to other places, if over 0.12 eV/Å is left on its top image, or if an atom jumps over 2.2 Å between images. In a larger cell BFGS relaxes each form and saddle to 0.01 eV/Å or for 110 steps, with a saddle kept from moving along its unstable mode, or along its band if none is found. It counts as lost there if its fastest atom's distance to one of its 4 nearest neighbours changes by over 0.3 Å. Any band still running 120 minutes into the search is stopped, and so is any relaxation at 180 minutes.", "Fixed settings of the denser bands in PET-MAD: up to 12 hops that still have no saddle, and may decide the easiest path or the barrier that was asked for, get such bands from two starts, and keep the lower. Those have 7 to 35 images between their ends, whatever number the run has set, and springs of 5 eV/Å². FIRE moves them whole for up to 250 steps, and only then do their top images climb, by BFGS. They are given up 220 minutes into the search, and in this potential the search's other two limits on time are 180 minutes longer than usual.", "Fixed settings of DFT's correction of a hop: it takes up to 10 quasi-Newton steps, which start from the potential's force constants and move no atom over 0.2 Å. They end once the next is predicted to change the energy by under 0.02 eV, or 0.06 after the last that is allowed, and that change is added. A saddle whose first forces reach 0.15 eV/Å (rms) is also tested by a step off it, if any step is left.", "The values leave out spin–orbit coupling.", "The remaining notes are on the crystal's structure and ground state.", "Without spin–orbit coupling, a narrow gap in r²SCAN+rVV10 of a compound of Sb, Te, Hg or Tl can be too wide as well as too narrow.", "With spin–orbit coupling a gap in r²SCAN+rVV10 is usually too narrow, so it needn't be nearer the real one than the gap without."], "values": {"barrier_eV": 0.83, "path_crosses_the_crystal": "along c", "hops_calculated_in_DFT": [{"between": "form A and form A", "length_Å": 3.48, "direction": "along c", "saddle_above_the_lowest_form_eV": 0.83}], "neighbours_of_the_moving_ion": {"at_the_limiting_saddle": "2 Sb at 2.52 Å and 2 Ba at 3.05 Å", "nearest_other_atom_there": "Zn at 4.01 Å", "nearest_Sb_there_had_they_not_moved": "2.63 Å"}, "size_correction_in_the_barrier_eV": -0.02, "by_the_learned_potential_alone": {"barrier_eV": 0.8, "energies_along_the_limiting_hop_without_size_correction_eV": [0.0, 0.18, 0.51, 0.74, 0.81, 0.71, 0.47, 0.17, 0.01], "limiting_hop_bows_by_Å": 0.0}}, "structure": {"cell": {"a": 7.197, "b": 14.161, "c": 6.966}, "sites": [["Ba", "8j", 0.2038, 0.3632, 0], ["Zn", "4a", 0, 0, 0.25], ["Sb", "8j", 0.2054, 0.1104, 0]], "relaxed_in": "r²SCAN+rVV10", "starting_structure": "a measured one from the Crystallography Open Database"}, "ground_state": {"method": "r²SCAN+rVV10", "program": "dft", "energy_above_hull_meV_per_atom": 0, "magnetic_order": "none"}, "notes_on_the_results": {"notes": ["As the potential relaxes it, without DFT, the interstitial can rest in several forms. Form A is at (0.00, 0.50, 0.25), with 4 Sb at 2.90 Å, 4 Ba at 3.28 Å and 2 Zn at 3.59 Å. Form B, which is 0.43 eV higher, is at (0.50, 0.28, 0.25), with 2 Sb at 2.73 Å, 1 Zn at 3.15 Å and 4 Ba at 3.19 to 3.24 Å.", "On the potential's interstitial and saddle, r²SCAN+rVV10 found forces of 0.06 eV/Å (rms). Relaxing them in r²SCAN+rVV10 moved atoms by up to 0.04 Å. That took 1 step for the interstitial and 1 step for the saddle.", "Of 11 candidate hops, the potential has a finished band for 8. The search dropped 3 of the 11 beforehand, for lying over about 5 eV halfway or for sliding to another resting place. With no correction for the cell's size, it has the limiting hop's top at 0.81 eV. The lowest hops that this calculation left to the potential are one from form B to form B, of 3.48 Å along c, with its top at 1.21 eV; one from form B to form B, of 3.70 Å in the ab plane, at 1.22 eV; one from form B to form B, in which 2 atoms move together, by 3.10 and 3.10 Å, at 1.28 eV.", "Joining hops into one network in all three directions takes 1.37 eV, by a calculation that rests partly on structures which only the potential relaxed.", "In the supercell the potential has 0.81 eV for the saddle that limits its own easiest path, and on the same structures, with no atom moved, a second potential, PET-OMat, has 0.86 eV."]}, "run_times": {"this_property": ["The learned potential PET-MAD, relaxations and nudged elastic bands for an interstitial's hops, then single points of the smaller cell in PET-OMat (81 atoms, at least 8 paths, minima and saddles relaxed again with 321 atoms): 8.6 min on 16 vCPUs (AMD EPYC).", "The learned potential PET-MAD, finite-difference Hessian to precondition DFT's steps, 2 runs (81 atoms): 95 to 96 s each on 4 vCPUs (AMD EPYC).", "r²SCAN+rVV10 single point, 4 runs (81 atoms, 3 k-points, charged cell): 22 to 87 s each on 16 vCPUs, summing to 3.2 min.", "Together these used 3.4 vCPU-hours."]}}